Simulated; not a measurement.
{"formula": "HgCdAsBr", "space_group": "Pmma", "property": "Bader charges", "method": {"name": "r²SCAN+rVV10, with Bader's analysis of the density", "program": "our DFT code", "known_error": "In our tests on over 100 crystals, our DFT code's and VASP's mean charges of an element differed by 0.01 e in the median, and by about 0.3 e at most, in perchlorates, where our DFT code's match a calculation with all the electrons."}, "notes": ["Sites are numbered by element in the order of the structure's list, and are given only where an element's atoms differ by 0.05 e or more.", "A Bader charge is not an oxidation state: in a salt it's usually smaller, and in an alloy it also counts how the atoms share the space.", "Our own script averages the atoms' charges, and gives any maximum of the density on a bond between two like atoms of a non-metal or metalloid to those atoms.", "The values leave out spin–orbit coupling.", "The remaining notes are on the crystal's structure and ground state.", "The gap in r²SCAN+rVV10 is typically 20 to 30% too narrow, by our tests."], "values": {"mean_charges_e": {"Hg": 0.21, "Cd": 0.76, "As": -0.36, "Br": -0.6}, "charges_of_unlike_sites_e": {"Hg1": 0.17, "Hg2": 0.25}, "mean_basin_volumes_Å3": {"Hg": 30.3, "Cd": 23.0, "As": 30.1, "Br": 37.9}}, "structure": {"cell": {"a": 10.923, "b": 4.72, "c": 9.442}, "sites": [["Hg", "2a", 0, 0, 0], ["Hg", "2e", 0.25, 0, 0.2679], ["Cd", "4j", 0.0747, 0.5, 0.7146], ["As", "4i", 0.0215, 0, 0.2652], ["Br", "2f", 0.25, 0.5, 0.5108], ["Br", "2f", 0.25, 0.5, 0.9325]], "relaxed_in": "r²SCAN+rVV10", "starting_structure": "a calculated one from the Materials Project"}, "ground_state": {"method": "r²SCAN+rVV10", "program": "our DFT code", "energy_above_hull_meV_per_atom": 27, "magnetic_order": "none"}, "run_times": {"this_property": ["Our DFT code, r²SCAN+rVV10 single point with Bader charges (16 atoms, 84 k-points): 18 s on 16 vCPUs (AMD EPYC)."]}}